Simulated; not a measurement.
{"formula": "Sr2Si5N8", "space_group": "Pmn2_1", "property": "relaxed structure and ground state", "method": {"name": "B3LYP", "program": "dft", "in_general": "The crystal is relaxed with density functional theory in a plane-wave PAW code, using B3LYP, a hybrid functional that was fitted to molecules, with a fifth of exact exchange, with spin. DFT starts from a learned potential's guess (PET-MAD or PET-OMat) where that lies near the starting structure, and from the starting structure too where the guess goes far. A few collinear magnetic orders are tried wherever a moment survives, and the relaxation keeps the starting symmetry unless such an order lowers it. All this is at 0 K, for perfectly ordered crystals, without zero-point energy, spin–orbit coupling, a Hubbard U or long-range dispersion forces. Here r²SCAN relaxes each crystal first and searches its magnetic orders. B3LYP then relaxes it again on a coarser k-mesh, and its energy is corrected to the usual mesh by the change that r²SCAN shows between the two. In HSE06, where we tested it, that leaves an error of about 2 meV per atom in an insulator, and up to 20 in a metal. Where both functionals give a crystal no moments and a gap of over 0.15 eV, and r²SCAN shows that the coarser mesh displaces its structure, that is corrected in the same way."}, "structure": {"cell": {"a": 5.742, "b": 6.861, "c": 9.388}, "sites": [["Sr", "2a", 0, 0.1133, 0], ["Sr", "2a", 0, 0.1235, 0.3666], ["Si", "2a", 0, 0.5798, 0.9055], ["Si", "2a", 0, 0.5974, 0.4649], ["Si", "2a", 0, 0.9442, 0.6893], ["Si", "4b", 0.2487, 0.6679, 0.1838], ["N", "2a", 0, 0.4132, 0.5935], ["N", "2a", 0, 0.5787, 0.0946], ["N", "2a", 0, 0.8081, 0.8439], ["N", "2a", 0, 0.8236, 0.5295], ["N", "4b", 0.2452, 0.087, 0.6947], ["N", "4b", 0.2497, 0.5568, 0.3558]], "relaxed_in": "B3LYP", "starting_structure": "a calculated one from the Materials Project", "before_relaxation": {"space_group": "Pmn2_1", "cell": {"a": 5.708, "b": 6.839, "c": 9.331}, "sites": [["Sr", "2a", 0, 0.1175, 0], ["Sr", "2a", 0, 0.1288, 0.3683], ["Si", "2a", 0, 0.5801, 0.907], ["Si", "2a", 0, 0.5981, 0.4662], ["Si", "2a", 0, 0.9453, 0.6907], ["Si", "4b", 0.2483, 0.6672, 0.1852], ["N", "2a", 0, 0.4141, 0.5949], ["N", "2a", 0, 0.5747, 0.0964], ["N", "2a", 0, 0.8091, 0.8459], ["N", "2a", 0, 0.8251, 0.5301], ["N", "4b", 0.247, 0.0873, 0.6963], ["N", "4b", 0.2494, 0.5559, 0.3571]]}}, "values": {"volume_Å3_per_atom": 12.33, "density_g_per_cm3": 3.84, "formation_energy_eV_per_atom": -1.236, "band_gap_eV": 4.84, "least_direct_gap_eV": 4.89, "magnetic_order": "none"}, "notes_on_the_results": {"notes": ["Relaxed Sr₂Si₅N₈: space group Pmn2_1, 30 atoms in the primitive cell, 12.33 Å³ per atom, 3.84 g/cm³", "Neighbours: Sr1 has 10 N at 2.56 to 3.31 Å and 4 Si (1 at 3.14, 1 at 3.32 and 2 at 3.40 Å) [1 more N at 3.77 Å]. Sr2 has 10 N (6 at 2.56 to 2.92 and 4 at 3.30 to 3.40 Å) and 4 Si (1 at 3.27, 2 at 3.35 and 1 at 3.38 Å) [5 more N at 4.03 to 4.15 Å]. Si1, Si2 and Si4 have 4 N at 1.67 to 1.79 Å [SiN₄ tetrahedron, angles 105 to 115°]. Si3 has 4 N (1 at 1.71, 2 at 1.72 and 1 at 1.73 Å) [SiN₄ tetrahedron, angles 106 to 118°]. N1 has 3 Si (1 at 1.75 and 2 at 1.76 Å) and 1 Sr at 2.91 Å. N2 has 3 Si (2 at 1.76 and 1 at 1.78 Å) and 1 Sr at 3.31 Å. N3 and N4 have 2 Si at 1.67 to 1.73 Å (140 to 143° apart) and 3 Sr (1 at 2.56 and 2 at 2.92 Å). N5 has 2 Si at 1.69 and 1.72 Å (126° apart) and 3 Sr (1 at 2.61, 1 at 2.72 and 1 at 3.20 Å). N6 has 3 Si (2 at 1.78 and 1 at 1.79 Å) and 2 Sr at 3.00 and 3.30 Å. The shortest Si–Si distance is 2.86 Å and Sr–Sr 3.44 Å.", "Formation energy: −1.236 eV per atom, from fcc Sr (space group Fm-3m), Si (space group Fd-3m) and N₂ molecules.", "Magnetism: no moments.", "r²SCAN had relaxed the crystal to 12.13 Å³ per atom.", "Band gap (B3LYP): 4.84 eV, indirect, from a point near k = (0, 0.16, 0) to Γ. At their nearest, the two edges' k-points lie 0.15 Å⁻¹ apart. The least direct gap is 4.89 eV, at Γ. On this structure r²SCAN's gap is 3.69 eV, and its least direct gap is 3.72 eV. Here k is in the reciprocal axes of the conventional cell."]}, "run_times": {"this_calculation": ["r²SCAN single point, 3 runs (30 atoms): from 15 s (12 k-points) to 45 s (120 k-points) on 4 vCPUs, summing to 93 s.", "r²SCAN single point (30 atoms, 96 k-points): 11 s on 16 vCPUs (AMD EPYC).", "r²SCAN relaxation (30 atoms, 36 k-points, 5 steps): 35 s on 4 vCPUs (Intel Xeon Platinum 8375C).", "B3LYP relaxation (30 atoms, 12 k-points, 6 steps): 37 s on 16 vCPUs (AMD EPYC).", "r²SCAN single point with band energies (30 atoms, 24 k-points, bands at 53 k-points): 12 s on 16 vCPUs (AMD EPYC).", "r²SCAN single point with band energies, 2 runs (30 atoms, 24 k-points): 14 s (bands at 11 k-points) and 19 s (bands at 6 k-points) on 4 vCPUs (AMD EPYC).", "B3LYP single point with band energies (30 atoms, 18 k-points, bands at 5 k-points): 45 s on 16 vCPUs (AMD EPYC).", "Together these used 39 vCPU-minutes."]}}